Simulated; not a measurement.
{"formula": "CaCuTeF", "space_group": "P4/nmm", "property": "elastic stiffness", "method": {"name": "r²SCAN, from the stresses under strains of about 1% with the atoms relaxed, at 0 K", "program": "dft", "known_error": "In our tests of r²SCAN on semiconductors and insulators without moments, the bulk modulus was typically 6% from the measured one (167 crystals), and the shear modulus 4%, mostly too high (57)."}, "notes": ["The constants are the independent ones, in Voigt's notation, with x along a and y in the plane of a and b.", "The first three moduli are a polycrystal's, as Hill's means of Reuss's and Voigt's bounds, and they give the sound speeds and the Debye temperature. The hydrostatic bulk modulus is a single crystal's, in the limit of zero pressure. The minimum conductivity is Cahill's estimate of what vibrations alone would carry in the same solid fully disordered, at high temperature, and isn't the crystal's.", "An elastically stable crystal can still have unstable vibrations.", "The values leave out spin–orbit coupling.", "The remaining notes are on the crystal's structure and ground state.", "r²SCAN puts Cu's and Ag's filled d levels too high, so such a compound's gap is typically 0.6 to 1.1 eV too narrow, and can close.", "With spin–orbit coupling a gap in r²SCAN is usually too narrow, so it needn't be nearer the real one than the gap without."], "caution": "Some of these results are doubtful; see the notes after them.", "values": {"bulk_modulus_GPa": 63.3, "shear_modulus_GPa": 15.5, "young_modulus_GPa": 43.0, "poisson_ratio": 0.39, "elastically_stable": true, "elastic_constants_GPa": {"C11": 122, "C12": 29.3, "C13": 46.9, "C33": 82.3, "C44": 6.4, "C66": 17.5}, "density_g_per_cm3": 5.52, "hydrostatic_bulk_modulus_GPa": 62.8, "bulk_modulus_bounds_GPa": [62.8, 63.7], "shear_modulus_bounds_GPa": [11.4, 19.6], "universal_anisotropy_index": 3.6, "bulk_over_shear_modulus": 4.08, "young_moduli_along_x_y_z_GPa": [95.5, 95.5, 53.3], "linear_compressibilities_along_x_y_z_per_TPa": [4.38, 4.38, 7.16], "longitudinal_sound_speed_km_per_s": 3.9, "transverse_sound_speed_km_per_s": 1.68, "mean_sound_speed_km_per_s": 1.89, "debye_temperature_K": 212, "minimum_lattice_thermal_conductivity_W_per_m_K": 0.57}, "structure": {"origin_choice": 2, "cell": {"a": 4.064, "c": 9.116}, "sites": [["Ca", "2c", 0.25, 0.25, 0.364], ["Cu", "2a", 0.75, 0.25, 0], ["Te", "2c", 0.25, 0.25, 0.8142], ["F", "2b", 0.75, 0.25, 0.5]], "relaxed_in": "r²SCAN", "starting_structure": "a calculated one from the Alexandria database"}, "ground_state": {"method": "r²SCAN", "program": "dft", "energy_above_hull_meV_per_atom": 49, "magnetic_order": "none"}, "notes_on_the_results": {"notes": ["The crystal is so anisotropic that its polycrystal's shear modulus, and what follows from that, is only a rough guide."]}, "run_times": {"this_property": ["r²SCAN relaxation in a fixed cell for the elastic constants, 2 runs (8 atoms, 128 k-points, 5 steps): 10 to 12 s each on 16 vCPUs (AMD EPYC).", "r²SCAN relaxation in a fixed cell for the elastic constants, 3 runs (8 atoms, 128 k-points): from 7 s (1 step) to 16 s (3 steps) on 4 vCPUs (AMD EPYC), summing to 36 s.", "Together these used 8.3 vCPU-minutes."]}}